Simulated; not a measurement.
{"formula": "YWN3", "space_group": "Pmc2_1", "property": "band gap", "method": {"name": "HSE06, without phonons or spin–orbit coupling, but for the values that name the coupling", "program": "dft", "known_error": "In our tests on 150 semiconductors to which it gave 1 to 4 eV, HSE06 missed the measured gap by 0.3 eV on average, and was up to about 1 eV too narrow in ionic ones."}, "notes": ["HSE06's band edges were sought on its k-mesh, at points where the ground state's bands lie at or near their edges, and where its own levels pointed to a narrower gap. So a place that symmetry doesn't fix is usually taken from those bands, and is only rough.", "The change that spin–orbit coupling makes to the gap is from HSE06 made self-consistent with it.", "In our tests on 16 gaps under 4 eV, HSE06 with the coupling was 0.2 eV narrower than measured on average, and it can be 1 eV narrower in an ionic crystal.", "Coordinates of k are in the reciprocal axes of the conventional cell."], "caution": "The crystal's structure or ground state is in some doubt; see the notes after the results.", "values": {"band_gap_eV": 2.54, "gap_type": "indirect", "valence_top_at": "zone-boundary point k = (0, 0.5, 0)", "conduction_bottom_at": "near k = (0.5, 0.33, 0)", "least_direct_gap_eV": 2.99, "least_direct_gap_at": "near k = (0.07, 0.36, 0)", "band_gap_with_spin_orbit_eV": 2.32, "least_direct_gap_with_spin_orbit_eV": 2.94}, "structure": {"cell": {"a": 3.576, "b": 5.96, "c": 6.075}, "sites": [["Y", "2a", 0, 0.1538, 0], ["W", "2b", 0.5, 0.3088, 0.4706], ["N", "2a", 0, 0.2293, 0.373], ["N", "2b", 0.5, 0.1043, 0.7016], ["N", "2b", 0.5, 0.4162, 0.0949]], "relaxed_in": "r²SCAN", "starting_structure": "a calculated one from the Materials Project"}, "ground_state": {"method": "r²SCAN", "program": "dft", "energy_above_hull_meV_per_atom": 37, "band_gap_eV": 1.92, "band_gap_with_spin_orbit_eV": 1.7, "magnetic_order": "none"}, "notes_on_the_results": {"notes": ["The remaining notes are on the crystal's structure and ground state.", "The crystal lies 37 meV per atom above another structure of this formula, one from our own calculations in space group Pnma."]}, "run_times": {"this_property": ["HSE06 single point with band energies, 2 runs (10 atoms, bands at 4 k-points): 12 s (45 k-points) and 18 s (64 k-points) on 16 vCPUs (AMD EPYC).", "HSE06+SOC single point with band energies (10 atoms, 45 k-points, bands at 4 k-points): 65 s on 16 vCPUs (AMD EPYC).", "Together these used 25 vCPU-minutes."]}}